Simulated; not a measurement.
{"formula": "CdCO3", "space_group": "R-3c", "property": "relaxed structure and ground state", "method": {"name": "vdW-DF-cx", "program": "VASP 6.6.1", "in_general": "The crystal is relaxed with density functional theory in VASP, a plane-wave PAW code, using vdW-DF-cx, a nonlocal van der Waals functional, with spin. DFT starts from a learned potential's guess (PET-MAD or PET-OMat) where that lies near the starting structure, and from the starting structure too where the guess goes far. A few collinear magnetic orders are tried wherever a moment survives, and the relaxation keeps the starting symmetry unless such an order lowers it. All this is at 0 K, for perfectly ordered crystals, without zero-point energy, spin–orbit coupling or a Hubbard U. VASP gives the energies, forces and stresses, and our own optimiser moves the atoms and the cell, with the stress corrected for the finite cutoff."}, "structure": {"cell": {"a": 4.961, "c": 16.135}, "sites": [["Cd", "6b", 0, 0, 0], ["C", "6a", 0, 0, 0.25], ["O", "18e", 0.2611, 0, 0.25]], "relaxed_in": "vdW-DF-cx", "starting_structure": "a measured one from the Crystallography Open Database", "before_relaxation": {"space_group": "R-3c", "cell": {"a": 4.92, "c": 16.298}, "sites": [["Cd", "6b", 0, 0, 0], ["C", "6a", 0, 0, 0.25], ["O", "18e", 0.2614, 0, 0.25]]}}, "values": {"volume_Å3_per_atom": 11.46, "density_g_per_cm3": 4.99, "formation_energy_eV_per_atom": -1.415, "band_gap_eV": 2.87, "least_direct_gap_eV": 3.78, "magnetic_order": "none"}, "measured": ["Measured at an unlisted temperature: a = 4.920 Å and c = 16.298 Å (American Mineralogist 46, 1283, 1961; COD 9000100). The relaxed volume is 0.7% larger. In the measured cell, the relaxed fractional coordinates put every atom within 0.01 Å of its measured place."], "notes_on_the_results": {"notes": ["Relaxed CdCO₃: space group R-3c, 10 atoms in the primitive cell, 11.46 Å³ per atom, 4.99 g/cm³", "Neighbours: Cd has 6 O at 2.29 Å [CdO₆ octahedron]. C has 3 O at 1.30 Å. O has 1 C at 1.30 Å and 2 Cd at 2.29 Å. The shortest Cd–Cd distance is 3.93 Å.", "Formation energy: −1.415 eV per atom, from hcp Cd (space group P6_3/mmc), graphite (space group P6_3/mmc) and O₂ molecules.", "Magnetism: no moments survive from a start with parallel spins.", "Band gap (vdW-DF-cx): 2.87 eV, indirect, from the zone-boundary point k = (0, 0.5, 1) to Γ. The least direct gap is 3.78 eV, at Γ. Here k is in the reciprocal axes of the conventional cell."]}, "run_times": {"this_calculation": ["VASP, vdW-DF-cx single point, 2 runs (10 atoms): 31 s (50 k-points, spin-polarised, light settings) and 57 s (196 k-points) on 16 vCPUs.", "The learned potential PET-OMat, finite-difference Hessian to precondition DFT's relaxation (10 atoms): 4 s on 4 vCPUs (AMD EPYC).", "VASP, vdW-DF-cx relaxation (10 atoms, 50 k-points, 4 steps): 58 s on 16 vCPUs (Intel Xeon).", "VASP, vdW-DF-cx single point with band energies (10 atoms, 108 k-points, bands at 130 k-points): 92 s on 16 vCPUs (Intel Xeon).", "Together these used 64 vCPU-minutes."]}}